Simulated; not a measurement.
{"formula": "CrZr6I12", "space_group": "R-3", "property": "spin–orbit splittings at the band edges", "method": {"name": "r²SCAN with spin–orbit coupling", "program": "dft", "known_error": "In our tests on 11 semiconductors with no atom heavier than tellurium, r²SCAN's split-off energies were typically 5% under the measured ones (in Carrier and Wei, arXiv:cond-mat/0403409), while its gaps are usually too narrow, and its spin splittings have had only one test against measurement (Sakano et al., arXiv:1205.3005)."}, "notes": ["The bands, and so the gap, were made self-consistent with spin–orbit coupling, with no atom moved.", "The crystal has an inversion, which with time reversal keeps every level twofold, so no band's spins are split.", "Coordinates of k are in the reciprocal axes of the conventional cell.", "The remaining notes are on the crystal's structure and ground state.", "r²SCAN puts the magnetic metals Cr, Fe and Co too low in energy beside many of their compounds, so this crystal's energy above the hull may be too high."], "caution": "The crystal's structure or ground state is in some doubt; see the notes after the results.", "values": {"r²SCAN_gap_without_the_coupling_eV": 1.07, "r²SCAN_gap_with_the_coupling_eV": 1.05, "valence_top_at": "near k = (0.52, 0, 0.08)", "conduction_bottom_at": "zone-boundary point k = (0.5, 0, 0.5)", "valence_spin_splitting_meV": 0, "valence_spin_splitting_coefficient_α_eV_Å": 0, "conduction_spin_splitting_meV": 0, "conduction_spin_splitting_coefficient_α_eV_Å": 0}, "structure": {"cell": {"a": 14.855, "c": 10.134}, "sites": [["Cr", "3a", 0, 0, 0], ["Zr", "18f", 0.0434, 0.151, 0.8578], ["I", "18f", 0.0241, 0.5874, 0.6652], ["I", "18f", 0.0516, 0.1789, 0.3289]], "relaxed_in": "r²SCAN+rVV10", "starting_structure": "a calculated one from the Materials Cloud three-dimensional crystals database, as copied in the data set Massive Atomic Diversity"}, "ground_state": {"method": "r²SCAN+rVV10", "program": "dft", "energy_above_hull_meV_per_atom": 1, "magnetic_order": "none"}, "notes_on_the_results": {"notes": ["Without the coupling, neither edge is a threefold level that lies clear of the other bands, so no split-off energy is given.", "The remaining notes are on the crystal's structure and ground state.", "At its size, the gap in r²SCAN+rVV10 is typically 20 to 40% too narrow, by our tests, and can be under half the real one."]}, "run_times": {"this_property": ["r²SCAN single point (19 atoms, 3×3×3 k-mesh): 12 s on 4 vCPUs (Intel Xeon).", "r²SCAN single point (19 atoms, 4×4×4 k-mesh): 12 s on 16 vCPUs (AMD EPYC).", "r²SCAN single point with band energies, 3 runs (19 atoms, 3×3×3 k-mesh): from 14 s (bands at 40 k-points) to 22 s (bands at 66 k-points) on 16 vCPUs (AMD EPYC), summing to 54 s.", "r²SCAN+SOC single point with band energies (19 atoms, 3×3×3 k-mesh, with a search for the band edges over many further k-points): 28 s on 16 vCPUs (AMD EPYC).", "Together these used 26 vCPU-minutes."]}}